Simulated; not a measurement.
{"formula": "PrAu2In", "space_group": "Fm-3m", "property": "optical response and colour of a metal", "method": {"name": "r²SCAN", "program": "our DFT code", "known_error": "In our tests on 21 metals, its reflectance near 633 nm missed the measured one by 4 percentage points in the median, but by 19 to 28 in copper, TiN and AuAl₂, and in an earlier test by 38 in VN."}, "notes": ["The spectrum is that of independent particles, without local fields or spin–orbit coupling. The free electrons' damping isn't calculated, but taken as 0.1 eV. The transitions between bands are smeared by 0.1 eV, and their lifetimes, which would smooth peaks and dips, are left out.", "A reflectance is a flat surface's at normal incidence, and the colour is that of its mirror reflection in daylight. They and ε are means over polarisations. The film is free-standing and has that mean ε, and the sunlight is AM1.5G. The sphere is far smaller than the wavelength, and a value for a range is a mean over photon energy. The dip is the lowest clear local minimum from 390 to 750 nm, and its place is only rough.", "r²SCAN puts the filled d bands of Au too high, so any transitions from them begin too low, in a true metal by some tenths of an eV. The 4f electrons of Pr are held in the core, so every transition from or to them is missing.", "The lowest plasmon is taken as the first energy at which ε₁ rises through zero with an ε₂ under 2, or under 5 if that zero is sharp. The strongest peak of energy loss can lie far higher. Over 8 eV ε₁ often grazes zero, so the plasmon can be many eV wide, and another zero could have counted. Its energy hasn't been tested against measurement.", "The remaining notes are on the crystal's structure and ground state.", "Pr is calculated as trivalent, with its 4f electrons held in the core, so their moment and levels are left out. Its PAW file is pslibrary's, regenerated with an added f projector that was set by agreement with VASP.", "The ground state's values with spin–orbit coupling are our DFT code's without it, plus the changes that VASP finds in r²SCAN, since our DFT code can't add it with our PAW files that hold 4f electrons in the core."], "structure": {"cell": {"a": 7.129}, "sites": [["Pr", "4a", 0, 0, 0], ["Au", "8c", 0.25, 0.25, 0.25], ["In", "4b", 0.5, 0.5, 0.5]], "relaxed_in": "r²SCAN", "starting_structure": "a measured one from the Crystallography Open Database"}, "values": {"unscreened_plasma_energy_of_free_electrons_eV": 5.68, "lowest_plasmon_eV": 11.98, "interband_onset_eV": null, "reflectance_percent": {"450 nm": 42, "550 nm": 67, "633 nm": 76, "650 nm": 77}, "permittivity_at_633_nm": {"ε1": -15, "ε2": 10}, "dip_in_reflectance": {"wavelength_nm": 400, "reflectance_percent": 41}, "interband_ε2": {"0.5 eV": 64, "0.75 eV": 60, "1 eV": 47, "1.25 eV": 38, "1.5 eV": 31, "2 eV": 9.3, "3 eV": 8.5, "5 eV": 6.2}, "plasmonic_quality_−ε1/ε2_at_633_nm": 1.4, "colour_CIELAB": {"L*": 85, "a*": 0, "b*": 23, "C*": 23}, "sunlight_absorbed_by_an_opaque_piece_percent": 31, "daylight_through_a_10_nm_film_percent": 41, "absorption_of_a_small_sphere_in_water_um2_per_um3": {"400 to 700 nm": 26, "700 to 1350 nm": 3.1}, "mean_interband_ε2_from_800_to_2500_nm": 48}, "ground_state": {"method": "r²SCAN", "program": "our DFT code", "energy_above_hull_meV_per_atom": 0, "magnetic_order_without_4f_moments": "none"}, "notes_on_the_results": {"notes": ["The mean ε₁ first rises through zero at 3.13 eV, but with an ε₂ of 9.2 that is too damped to count as a plasmon. The lowest zero that is sharp, or has little loss, is the plasmon at 11.98 eV.", "Up to 8 eV, the mean ε₂ of the transitions between bands has local peaks of 67 at 0.6 eV, 10 at 3.3 eV and 9.2 at 4.3 eV. It is already over 1 at 0.3 eV, the lowest energy that is looked at, so no onset is given. A clear window, in which it stays under 1 just above the plasmon, is looked for only where the plasmon lies under 5 eV.", "Between 0.5 and 5 eV, a small sphere of it in water absorbs with its most prominent peak at 2.52 eV, where its cross-section for each volume is 42 μm² per μm³ and ε is −3.5 + 6.5i. By 5 eV that cross-section has risen further, to 79. The sphere's plasmon needs ε₁ near −3.5 and a small ε₂."]}, "run_times": {"this_property": ["Our DFT code, r²SCAN single point with independent-particle optics (4 atoms, 9×9×9 k-mesh, 32 empty bands): 80 s on 4 vCPUs (AMD EPYC)."]}}